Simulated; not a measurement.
{"title": "Selective deposition: MoO₂Cl₂ [dichlorodioxomolybdenum] on a layer of the inhibitor SiPh(OMe)₃ [trimethoxy(phenyl)silane] on bare Mo(110)", "layer": {"each_molecule_binds_by": "SiPh(OMe)₃ → SiC₉H₁₃O₃* + ½ H₂", "molecules_in_the_full_cell": 2, "molecules_per_nm2": 1.3, "note": "The layer is taken as given here, whether or not it would form and last at a process's temperature."}, "notation": "A star marks what is bound to the surface, and an inhibitor's group is written as its formula in square brackets.", "series": [{"series": "Selective deposition: MoO₂Cl₂ [dichlorodioxomolybdenum] on a layer of SiPh(OMe)₃ [trimethoxy(phenyl)silane] on each surface", "what_changes": "the surface"}, {"series": "Selective deposition: each precursor on a layer of SiPh(OMe)₃ [trimethoxy(phenyl)silane] on bare Mo(110)", "what_changes": "the precursor"}, {"series": "Selective deposition: MoO₂Cl₂ [dichlorodioxomolybdenum] on a layer of each inhibitor on bare Mo(110)", "what_changes": "the inhibitor"}], "method": {"slab": "The slab was cut from the bulk crystal, with 4 atomic layers. The lowest 2 are held at the bulk's places. Its pattern was then repeated in a wider cell. Learned potentials proposed the layer's packing. For this record DFT relaxed all but the 44 held atoms of the slab's 140 (Mo₈₈Si₂C₁₈H₂₆O₆), in a periodic cell of 12.96 by 13.34 Å at 117° (1.54 nm²) that is 25 Å high. Those atoms and that height are the full layer's.", "dft": "Plane-wave PAW DFT, with a cutoff of 540 eV (around which the plane waves fade out), a 2×2 mesh of k-points shifted from Γ by 0.5 and 0.5 of a step, Gaussian smearing of 0.2 eV and a dipole correction. Each gas is one molecule in a box, at the same cutoff. Structures were converged on r²SCAN+rVV10's own forces, to 0.05 eV/Å, or at worst 0.1, unless a doubt says otherwise, by our optimiser, in which a learned potential only chooses the next point. Each energy is then a single point with a search for lower electronic states, magnetic ones included. The values in optB88-vdW and rev-vdW-DF2 are such single points on r²SCAN+rVV10's structures, and not those methods' own minima or saddles.", "search": "The structures were proposed by the potential PET-MAD (PET-MAD-S 1.6, learned from r²SCAN without spin), with D3(BJ) added. For binding, the whole precursor was dropped on the layer from up to 32 starts, and the lowest were briefly annealed with the layer. A reaction's own start counts as bound too, unless the potential's way in to it has a hump that would hinder it. A lower start behind such a hump is noted, or listed as a reaction if it binds by over 1.8 eV. Each search's energies count from the lowest, in DFT, of a few forms of the layer alone, among them any lower one that it had itself made. These reactions were searched, unless a note says otherwise: the sort that is fastest on the clean face and up to two others, at the roomiest places that the layer leaves, and the likeliest of a few sorts of attack on the inhibitor. For each, the precursor was lowered into the layer from up to 32 starts, held with its bonds half made, and annealed. The lowest structures were climbed to saddles, or scanned along those bonds. Where the top was low, the precursor was also drawn back out by stages, to look for a higher point on its way in. DFT then converged the best path's top and its products, but didn't follow the path between them. A saddle has a negative curvature in DFT along the reacting bonds, and may have soft unstable motions besides. Where none was reached, the top is a structure that springs held, without the springs' energy, which can lie above or below the true saddle. Where the way in has a top too, the values are for the one whose free energy at 500 K is estimated to be higher, and each rate takes whichever is higher by its own method and temperature. A second learned potential also annealed some of the best structures, and its structure is used where DFT found that clearly lower. A lower pose or path, or another reaction altogether, may exist.", "states": "All of these are r²SCAN+rVV10's, unless a key names another method. An atom's number is its place in the cell, and a bonded neighbour is any atom within about 1.3 times the sum of the covalent radii, which at a saddle can be a mere contact. Energies count from the surface before the step, with any arriving gas far away. The dipole is the whole cell's, and is positive where its positive end is on top. The room above a site is the mean distance to the inhibitors' nearest heavy atom from points 1.5, 3 and 4.5 Å above it, each counted up to 6 Å. Positions are those of the precursor and the atoms that hold it, with the vacuum along +z.", "rates": "Rates are by transition-state theory, from each named method's energies on r²SCAN+rVV10's structures, with a value for each temperature. The spread is the range of the methods' logarithms. rev-vdW-DF2 and optB88-vdW are close kin, so their agreement shows little. Gases are ideal, with their translation, rigid rotation, symmetry number and spin. Vibrations from the clean face are r²SCAN+rVV10's harmonic ones for the same sort of state without the inhibitor, so they leave out any entropy that crowding takes. Estimated vibrations come from a rule of ours, which turns a gas's rigid motions into soft vibrations and is fitted to calculated ones, so their prefactors are only typical ones. On 919 calculated states, most of them outside that fit, it misses the free energy's thermal part by 12% on average (about 13-fold in a rate at 280 °C), and by far more with bulky ligands, so it's shifted to match a like calculated state where there is one. Every site is taken to cover 0.2 nm², to match the calculated one, to ignore its neighbours and to trap each molecule that strikes it while it's empty. Desorption follows from that by detailed balance. “At once” marks a constant over kT/h, about 10¹³ s⁻¹, where this theory fails and no spread is given. A reaction's rate is how fast an unreacted site is converted for good, if that were its only reaction. A product can fall back until its by-product leaves, or until a further step uses it up, which is assumed to take a second. Only the time that a site spends unreacted is counted, so a rate can exceed that step's. A reaction with no barrier, whose product lies below the bound molecule, is taken straight from the gas, with no wait as that molecule, so its rate is an upper limit. The rate includes the wait for a molecule, so it can't exceed the collisions, and methods that all reach that limit may still differ on the barrier. Tunnelling, other conformers and a weakly bound molecule's free gliding are left out, so the spread isn't the whole error. These are single steps on an ideal face, and not rates of growth."}, "known_errors": ["This method's transition states missed our check against measurements: r²SCAN+rVV10 put 18 of 19, mostly of small molecules on silicon and metals, lower against the gas than experiments do, and was off by 0.38 eV on average (76% of their mean size, or 3.7 decades in a rate at 250 °C), and rev-vdW-DF2 by 0.30 eV (59%). A second check judged r²SCAN+rVV10's mean errors by pass marks that we fixed beforehand. Its measurements are mostly of small molecules, and its desorptions mostly of weakly bound ones, near 200 K. The 55 free-energy barriers to desorption from metals were 22% off, mostly too high, which passes, but is no better than guessing one value for all (rev-vdW-DF2 was 30% off, mostly too low, and misses). Without Au and Ag r²SCAN+rVV10's error is 32%, which would miss. The 31 on bare oxides and graphite were 18% off, which passes (rev-vdW-DF2 was 29% off, and misses). The 20 prefactors of desorption were 1.5 decades off, mostly too high, which only just passes, but is no better than guessing one value for all. The 16 free-energy barriers to a first reaction on metals were 26% off, mostly too low, which misses (rev-vdW-DF2 was 26% off, mostly too low, and misses). The 14 free-energy barriers to a layer's decomposition on metals were 51% off, mostly too high, which misses, and is no better than guessing one value for all (rev-vdW-DF2 was 50% off, and misses). The worst was four times too high, in a perfect layer that left its fragments no free site, and 3 more layers gave no value. The 10 chances that a precursor reacts at a collision were 4.2 decades off, too high in 8, which misses, and is no better than guessing one value for all (rev-vdW-DF2 was 4.0 decades off, too high in 8, and misses). About half of those references are our estimates from the dose that saturates a face, whereas the calculation is for its best site. The 12 chances that H₂ or CH₄ reacts at a collision with a metal were 1.6 decades off, too high in 12, which passes (rev-vdW-DF2 was 1.0 decades off, too high in 10, and passes). The 43 full layers' densities were 27% off, which misses. On metals the outcome was right for 42 of 43 molecules that react on heating, and 18 of 27 that leave whole, which misses. Another 5 of its slowest cases hadn't ended. No rate was checked for a precursor of Mo, Ru or Hf, on a native oxide, or for any precursor on a layer.", "The layer is one packing in a small periodic cell, on an ideal slab, and a missing molecule repeats in every cell. A real layer has a range of gaps, and boundaries and dirt, and can spread aside to make room. A co-reactant can also change it, as by hydrolysing a silane's remaining ligands. So these numbers don't say whether a real film grows. No barrier in a layer has been checked against a measurement.", "Forty cases on layers were searched again, from another seed and with twice the effort. In r²SCAN+rVV10, 76 bound states moved by 0.06 eV on average (5% of the binding), and three were lower by 0.2 to 0.9 eV. 126 reactions' tops moved by 0.15 eV (13% of their mean distance from the gas's level): 12 were lower by 0.2 to 1.3 eV, and 14 higher by 0.2 to 1.0. So the fastest rate at 250 °C moved over a hundredfold on 17 of 75 faces. Both searches share their potentials and their rules for sites, and can miss the same path.", "Outside the rates, energies are electronic ones, extrapolated to no smearing, with no zero-point, thermal or entropy terms and no spin–orbit coupling. They hold for this slab and coverage, and the slab's size wasn't varied for this case.", "These are calculated steps on ideal slabs, and no forecast of whether or where a film grows, even where the methods agree. A rule that we built on such steps called 22 of 50 published cases of selective deposition rightly (44%), where always saying “no selectivity” gets 25."], "on_the_full_layer": {"the_layer_alone": {"room_above_the_roomiest_site_Å": 3.5, "work_function_eV": 2.98, "dipole_e_Å": 1.59}, "binding": {"value": {"quantity": "adsorption energy of the whole precursor, which is negative where it binds", "eV": {"r²SCAN+rVV10": -4.85, "optB88-vdW": -4.34, "rev-vdW-DF2": -4.27}, "agreement": "The slab's 3 methods with dispersion agree on the sign, and span 0.58 eV, or 12% of r²SCAN+rVV10's value."}, "held_by": "bonding of its Mo to the face's Mo, bonding of its O to the face's Mo and bonding of its Cl to the face's Mo", "shortest_distances_Å": {"its Mo to the face's Mo": 2.51}, "height_of_its_Mo_above_the_undisturbed_layer's_highest_heavy_atom_Å": -3.3, "bader_charge_of_the_bound_molecule_e": -2.43}, "reactions": [{"sort": "scission of its Mo–Cl bond", "equation": "MoO₂Cl₂ → MoO₂Cl* + Cl*", "outcome": "DFT converged a saddle. On the way in between the inhibitors, the potential found no hump that lay above both its own top of the reaction and a level 1.1 eV under the gas.", "doubts": ["Some of these results are doubtful; see the notes after them."], "values": [{"quantity": "energy of the saddle, from the layer and the gas apart", "eV": {"r²SCAN+rVV10": -4.63, "optB88-vdW": -4.12, "rev-vdW-DF2": -4.04}, "agreement": "The slab's 3 methods with dispersion agree on the sign, and span 0.59 eV, or 13% of r²SCAN+rVV10's value."}, {"quantity": "barrier, from the bound precursor to the saddle", "eV": {"r²SCAN+rVV10": 0.22, "optB88-vdW": 0.22, "rev-vdW-DF2": 0.23}, "agreement": "The slab's 3 methods with dispersion span 0.01 eV, or 5% of r²SCAN+rVV10's value."}, {"quantity": "reaction energy with all the products on the surface, from the layer and the gas apart", "eV": {"r²SCAN+rVV10": -5.27, "optB88-vdW": -4.75, "rev-vdW-DF2": -4.66}, "agreement": "The slab's 3 methods with dispersion agree on the sign, and span 0.61 eV, or 12% of r²SCAN+rVV10's value."}], "states": [{"state": "the reaction's top", "energy_eV": -4.63, "lengths_Å": {"Mo141–Cl144": 2.81, "Cl144–Mo85": 2.54}, "height_of_its_Mo_above_the_undisturbed_layer's_highest_heavy_atom_Å": -3.3, "bonded_neighbours_Å": {"Mo85": "Cl144 2.54, 11 Mo at 2.55 to 3.20", "Mo141": "O142 2.06, O143 2.10, Cl145 2.37, Cl144 2.81, Mo85 2.55, Mo81 2.55, Mo86 2.82, Mo80 2.90", "Cl144": "Mo85 2.54, Mo141 2.81, Mo74 2.90"}, "bader_charges_e": {"Mo85": 0.23, "Mo141": 1.06, "Cl144": -0.66}, "work_function_eV": 3.42, "dipole_e_Å": 1.2}, {"state": "the products on the surface", "energy_eV": -5.27, "lengths_Å": {"Mo141–Cl144": 4.5, "Cl144–Mo85": 3.69}, "height_of_its_Mo_above_the_undisturbed_layer's_highest_heavy_atom_Å": -3.3, "bonded_neighbours_Å": {"Mo85": "11 Mo at 2.49 to 3.17", "Mo141": "O143 2.07, O142 2.10, Cl145 2.31, Mo85 2.49, Mo81 2.59, Mo80 2.84, Mo86 2.90", "Cl144": "Mo79 2.46, Mo74 2.66"}, "bader_charges_e": {"Mo85": 0.14, "Mo141": 0.93, "Cl144": -0.67}, "work_function_eV": 3.29, "dipole_e_Å": 1.31}], "positions_Å": {"the reaction's top": "Mo74 0.77 5.37 12.64; Mo76 5.33 1.14 12.61; Mo80 3.06 3.24 12.70; Mo81 2.70 0.52 12.50; Mo82 2.26 -2.11 12.67; Mo85 0.35 2.69 12.60; Mo86 0.03 0.02 12.74; Mo141 1.57 1.56 14.53; O142 3.57 1.65 14.03; O143 1.71 -0.47 14.01; Cl144 -0.17 3.75 14.86; Cl145 0.88 1.05 16.75"}, "notes_on_the_results": {"doubts": ["Its saddle wasn't followed down to the reactants and the products."]}}, {"sort": "the reaction of a pose as DFT relaxed it", "equation": "MoO₂Cl₂ → its products* (Mo–Cl parted)", "outcome": "A pose that the learned potential had reached from the gas, with springs keeping the precursor whole, reacted as DFT relaxed it. No barrier before that pose was searched for.", "values": [{"quantity": "reaction energy with all the products on the surface, from the layer and the gas apart", "eV": {"r²SCAN+rVV10": -3.12, "optB88-vdW": -2.8, "rev-vdW-DF2": -2.73}, "agreement": "The slab's 3 methods with dispersion agree on the sign, and span 0.39 eV, or 13% of r²SCAN+rVV10's value."}], "states": [{"state": "the products on the surface", "energy_eV": -3.12, "height_of_its_Mo_above_the_undisturbed_layer's_highest_heavy_atom_Å": -2.6, "bonded_neighbours_Å": {"Mo141": "O143 1.72, O142 1.73, Cl145 2.31, Mo85 2.83, Mo81 3.00, Mo86 3.34, Mo80 3.45"}, "bader_charges_e": {"Mo141": 1.75}, "work_function_eV": 3.61, "dipole_e_Å": 1.05}]}], "not_searched": ["No further reaction was searched, since in the learned potential the precursor reacts freely with the face itself."], "note_on_the_rates": "The bound precursor hardly leaves at these temperatures, so its metal is taken up however slowly it then reacts.", "rates": {"celsius": [250, 400, 550], "gas_pressure_Pa": 10, "log10_collisions_with_a_site_per_second": [4.2, 4.2, 4.1], "the_whole_molecule": {"vibrations": "estimated", "entropy_of_adsorption_J_per_mol_K_at_400_C_and_1_bar": -196, "desorption": {"log10_prefactor_per_second_at_400_C": 18.2, "arrhenius_activation_energy_eV_at_400_C": {"r²SCAN+rVV10": 4.73, "rev-vdW-DF2": 4.16, "optB88-vdW": 4.23}, "log10_rate_constant_per_second": {"r²SCAN+rVV10": [-27.5, -17.3, -10.8], "rev-vdW-DF2": [-21.9, -13.0, -7.3], "optB88-vdW": [-22.6, -13.5, -7.7], "spread": [5.6, 4.3, 3.5]}}, "log10_share_of_sites_taken_if_it_did_not_react": {"r²SCAN+rVV10": [0.0, 0.0, 0.0], "rev-vdW-DF2": [0.0, 0.0, 0.0], "optB88-vdW": [0.0, 0.0, 0.0], "spread": [0.0, 0.0, 0.0]}}, "reactions": [{"equation": "MoO₂Cl₂ → MoO₂Cl* + Cl*", "note": "By r²SCAN+rVV10 at 400 °C its product mostly falls back, so its rate rests on the assumed further step, and would be higher if that is quicker.", "vibrations": "from the clean face and estimated", "over_its_transition_state_from_the_bound_molecule": {"log10_prefactor_per_second_at_400_C": 13.2, "arrhenius_activation_energy_eV_at_400_C": {"r²SCAN+rVV10": 0.27, "rev-vdW-DF2": 0.29, "optB88-vdW": 0.28}, "log10_rate_constant_per_second": {"r²SCAN+rVV10": [10.6, 11.2, 11.5], "rev-vdW-DF2": [10.4, 11.0, 11.5], "optB88-vdW": [10.5, 11.1, 11.5], "spread": [0.2, 0.2, 0.0]}}, "log10_reverse_rate_constant_per_second": {"r²SCAN+rVV10": [6.5, 8.0, 9.0], "rev-vdW-DF2": [6.7, 8.2, 9.1], "optB88-vdW": [6.6, 8.1, 9.0], "spread": [0.2, 0.2, 0.1]}, "log10_rate_of_first_reaching_its_product_per_site_per_second": {"r²SCAN+rVV10": [4.2, 4.2, 4.1], "rev-vdW-DF2": [4.2, 4.2, 4.1], "optB88-vdW": [4.2, 4.2, 4.1], "spread": [0.0, 0.0, 0.0]}, "log10_rate_per_site_per_second_if_it_were_the_only_reaction": {"r²SCAN+rVV10": [3.8, 3.1, 2.6], "rev-vdW-DF2": [3.6, 2.9, 2.4], "optB88-vdW": [3.7, 3.0, 2.5], "spread": [0.2, 0.2, 0.2]}}, {"equation": "MoO₂Cl₂ → its products* (Mo–Cl parted)", "note": "No barrier was found on the path to its product. By r²SCAN+rVV10 at 250 °C its product mostly falls back, so its rate rests on the assumed further step, and would be higher if that is quicker.", "vibrations": "estimated", "log10_rate_per_site_per_second_if_it_were_the_only_reaction": {"r²SCAN+rVV10": [-16.7, -12.9, -10.6], "rev-vdW-DF2": [-14.8, -11.5, -9.4], "optB88-vdW": [-14.8, -11.5, -9.4], "spread": [1.9, 1.4, 1.2]}}]}}, "on_the_layer_with_one_molecule_missing": {"the_layer_alone": {"room_above_the_roomiest_site_Å": 5.2, "work_function_eV": 3.57, "dipole_e_Å": 1.1}, "binding": {"value": {"quantity": "adsorption energy of the whole precursor, which is negative where it binds", "eV": {"r²SCAN+rVV10": -5.49, "optB88-vdW": -4.93, "rev-vdW-DF2": -4.94}, "agreement": "The slab's 3 methods with dispersion agree on the sign, and span 0.56 eV, or 10% of r²SCAN+rVV10's value."}, "held_by": "bonding of its Mo to the face's Mo, bonding of its O to the face's Mo and bonding of its Cl to the face's Mo", "shortest_distances_Å": {"its Mo to the face's Mo": 2.46}, "height_of_its_Mo_above_the_undisturbed_layer's_highest_heavy_atom_Å": -3.4, "bader_charge_of_the_bound_molecule_e": -2.59}, "reactions": [{"sort": "scission of its Mo–Cl bond", "equation": "MoO₂Cl₂ → MoO₂Cl* + Cl*", "outcome": "The learned potential found no barrier to the change of bonds, and DFT didn't test that.", "values": [{"quantity": "reaction energy with all the products on the surface, from the layer and the gas apart", "eV": {"r²SCAN+rVV10": -5.51, "optB88-vdW": -5.05, "rev-vdW-DF2": -5.05}, "agreement": "The slab's 3 methods with dispersion agree on the sign, and span 0.46 eV, or 8% of r²SCAN+rVV10's value."}], "states": [{"state": "the products on the surface", "energy_eV": -5.51, "lengths_Å": {"Mo115–Cl118": 3.07, "Cl118–Mo79": 2.55}, "height_of_its_Mo_above_the_undisturbed_layer's_highest_heavy_atom_Å": -3.2, "bonded_neighbours_Å": {"Mo79": "Cl118 2.55, 10 Mo at 2.66 to 3.17", "Mo115": "O117 1.84, O116 1.85, Cl119 2.45, Mo86 2.59, Mo88 2.68, Mo85 2.80, Mo68 3.11", "Cl118": "Mo79 2.55, Mo88 2.61, Mo84 2.73"}, "bader_charges_e": {"Mo79": 0.12, "Mo115": 1.32, "Cl118": -0.67}, "work_function_eV": 3.68, "dipole_e_Å": 0.99}], "positions_Å": {"the products on the surface": "Mo68 -2.67 -0.48 12.74; Mo79 -1.86 4.90 12.62; Mo84 -4.59 4.26 12.55; Mo85 0.36 2.73 12.73; Mo86 0.05 -0.05 12.71; Mo88 -2.33 2.15 12.56; Mo115 -0.99 1.25 14.69; O116 0.11 2.73 14.73; O117 0.33 -0.03 14.68; Cl118 -2.89 3.67 14.60; Cl119 -2.81 -0.26 15.34"}}], "not_searched": ["No further reaction was searched, since in the learned potential the precursor reacts freely with the face itself."], "note_on_the_rates": "The bound precursor hardly leaves at these temperatures, so its metal is taken up however slowly it then reacts.", "rates": {"celsius": [250, 400, 550], "gas_pressure_Pa": 10, "log10_collisions_with_a_site_per_second": [4.2, 4.2, 4.1], "the_whole_molecule": {"vibrations": "estimated", "entropy_of_adsorption_J_per_mol_K_at_400_C_and_1_bar": -196, "desorption": {"log10_prefactor_per_second_at_400_C": 18.2, "arrhenius_activation_energy_eV_at_400_C": {"r²SCAN+rVV10": 5.37, "rev-vdW-DF2": 4.83, "optB88-vdW": 4.82}, "log10_rate_constant_per_second": {"r²SCAN+rVV10": [-33.6, -22.0, -14.7], "rev-vdW-DF2": [-28.4, -18.0, -11.4], "optB88-vdW": [-28.3, -17.9, -11.4], "spread": [5.3, 4.1, 3.3]}}, "log10_share_of_sites_taken_if_it_did_not_react": {"r²SCAN+rVV10": [0.0, 0.0, 0.0], "rev-vdW-DF2": [0.0, 0.0, 0.0], "optB88-vdW": [0.0, 0.0, 0.0], "spread": [0.0, 0.0, 0.0]}}, "reactions": [{"equation": "MoO₂Cl₂ → MoO₂Cl* + Cl*", "note": "No barrier was found on the path to its product, so its rate is an upper limit.", "vibrations": "from the clean face and estimated", "log10_chance_that_a_colliding_molecule_reacts_before_it_leaves": {"r²SCAN+rVV10": [0.0, 0.0, 0.0], "rev-vdW-DF2": [0.0, 0.0, 0.0], "optB88-vdW": [0.0, 0.0, 0.0], "spread": [0.0, 0.0, 0.0]}, "log10_rate_per_site_per_second": {"r²SCAN+rVV10": [4.2, 4.2, 4.1], "rev-vdW-DF2": [4.2, 4.2, 4.1], "optB88-vdW": [4.2, 4.2, 4.1], "spread": [0.0, 0.0, 0.0]}}]}}, "run_times": ["annealing of the layer with the learned potential PET-MAD and D3(BJ), 2 runs (114 to 140 atoms): 214 to 290 s each on 16 vCPUs (Intel Xeon).", "search for the precursor's poses on the layer with the learned potential PET-MAD and D3(BJ), 2 runs (119 to 145 atoms): 617 to 846 s each on 16 vCPUs (AMD EPYC).", "search for the precursor's reaction in the layer with the learned potential PET-MAD and D3(BJ), 2 runs (119 to 145 atoms): 1,264 to 2,532 s each on 16 vCPUs (AMD EPYC, Intel Xeon).", "r²SCAN+rVV10 relaxation of a molecule in the DFT code, with the learned potential PET-MAD choosing the steps (5 atoms): 22 s on 8 vCPUs (AMD EPYC).", "r²SCAN+rVV10 single point of a molecule in the DFT code, with a search for lower electronic states (5 atoms): 33 s on 8 vCPUs (AMD EPYC).", "r²SCAN+rVV10 relaxation, with the learned potential PET-MAD choosing the steps, 9 runs (114 to 145 atoms): 164 to 835 s each on 16 vCPUs (AMD EPYC, Intel Xeon).", "anneals by molecular dynamics, and relaxations with a learned potential, and not DFT, 3 runs (119 to 145 atoms): 125 to 257 s each on one shared H100.", "r²SCAN+rVV10 single point, with a search for lower electronic states, 9 runs (114 to 145 atoms): 889 to 3,521 s each on 16 vCPUs (AMD EPYC, Intel Xeon).", "r²SCAN+rVV10 search for a saddle in the DFT code, with the learned potential PET-MAD choosing the steps, 2 runs (145 atoms): 789 to 1,321 s each on 16 vCPUs (AMD EPYC, Intel Xeon).", "rev-vdW-DF2 single point, with a search for lower electronic states, 9 runs (114 to 145 atoms): 462 to 1,589 s each on 16 vCPUs (AMD EPYC, Intel Xeon).", "optB88-vdW single point, with a search for lower electronic states, 9 runs (114 to 145 atoms): 439 to 897 s each on 16 vCPUs (AMD EPYC, Intel Xeon).", "rev-vdW-DF2 single point of a molecule in the DFT code, with a search for lower electronic states (5 atoms): 16 s on 8 vCPUs (AMD EPYC).", "optB88-vdW single point of a molecule in the DFT code, with a search for lower electronic states (5 atoms): 15 s on 8 vCPUs (AMD EPYC)."]}